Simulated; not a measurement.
{"reaction": "TaCl3(NH2)2 → TaCl3(NH2) + NH2", "what": "Loss of NH2 from diamidotrichlorotantalum as a radical, in the gas", "ligands": {"NH2": "amido"}, "about": "Each species is calculated as one uncharged molecule in vacuum, in its lowest form found, whatever its form in a real solid, liquid or vapour. Molecules are chosen to fill series, and some have never been made.", "series": ["Loss of X from TaCl3X2 as a radical, in the gas", "Loss of NH2 from Ta(NH2)ₙCl₅₋ₙ as a radical, in the gas"], "method": {"program": "The DFT code, in Gaussian basis sets, with all electrons and scalar relativity (X2C).", "structures": "Shapes, conformers and spins were searched with the learned potential OrbMol-v2. The lowest few of each spin were then relaxed in PBE0-D3(BJ), which also gave the harmonic vibrations. That used x2c-TZVPPall on C and H, and the energies' basis on other atoms.", "energies": "Single points on those structures, each with a search for lower electronic states, in x2c-TZVPPall (quadruple zeta from K on) with added diffuse functions, and with no counterpoise correction. Open shells are unrestricted, and so is a singlet where that lowers it. Each species has the spin that is lowest in ωB97M-V, which is the main method. ωB97M(2) is a double hybrid. Its second-order term can fail badly for a partly filled d shell, above all in the first row.", "CCSD(T)": "On restricted Hartree–Fock orbitals, in x2c-TZVPPall, plus MP2's change on going to x2c-QZVPPall with added diffuse functions. Hf to Hg instead have cc-pwCVTZ-PP and cc-pwCVQZ-PP, with core potentials. The valence is correlated, with any shells just under it, and the rest is frozen. It isn't extrapolated to a complete basis.", "thermal_terms": "An ideal gas at 1 bar, of rigid rotors with PBE0-D3(BJ)'s unscaled harmonic vibrations. The entropy of modes under about 100 cm⁻¹ is damped by Grimme's formula. Only one conformer counts, so entropies and free energies of floppy molecules are rough. All the methods share these terms, and the spin–orbit shift.", "charges_and_bond_orders": "Intrinsic charges and spin populations come from the DFT code's own form of intrinsic atomic orbitals, and bond orders are Wiberg–Mayer indices in similar orbitals.", "spin_orbit_coupling": "Its shift is that of self-consistent two-component PBE0, in a triple-zeta basis with spin–orbit core potentials on heavy atoms. A light degenerate radical has its first-order lowering instead, and a free F, Cl or Br atom has its hydride's shift plus that lowering (an atom's from the DFT code's built-in PBE atom)."}, "check_against_measurements": "This reaction counts as unchecked, as the check had too few cases like it. On 30 measured transition metals' bond enthalpies (nearly all to F, Cl or methyl, and none of them to Zr or Hf), ωB97M-V is off by a mean of 18 kJ/mol (4.8%), and passes the marks that were set beforehand.", "check_of_the_search": "Of 139 random reactions that were searched again, with 2.5 times the effort and other random starts, 0 of 263 species and 2 of 32 saddles came out over 4 kJ/mol lower. The largest fall in a barrier was 41 kJ/mol (13%). The reaction enthalpies moved by a mean of 0.1 kJ/mol (0.04%). That leaves out 1 whose repeat hadn't ended.", "products_less_reactants": {"enthalpy_at_298_K_kJ_per_mol": {"ωB97M-V": 352.5, "PBE0-D3(BJ)": 346.8, "r²SCAN-D4": 349.6, "ωB97M(2)": 364.9, "CCSD(T)": 359.1}, "agreement": "The 5 values agree on its sign. They span 18 kJ/mol, or 5% of ωB97M-V's.", "its_parts_kJ_per_mol": {"ωB97M-V electronic energy": 368.1, "spin–orbit shift": -1.9, "PBE0-D3(BJ) zero-point energy": -19.2, "heating to 298 K": 5.5}, "PBE0-D3(BJ)_entropy_at_298_K_J_per_mol_K": 183, "ωB97M-V_Gibbs_energy_at_1_bar_kJ_per_mol": {"298 K": 298, "500 K": 262, "700 K": 227}, "D3(BJ)_dispersion's_part_of_PBE0's_value_kJ_per_mol": 9.5}, "the_broken_bond_in_PBE0-D3(BJ)": {"ligand": "NH2", "distances_Å": {"Ta–N": 1.961}, "bond_order": 1.06, "relaxed_force_constant_N_per_m": 380, "ligand's_intrinsic_charge_e": -0.25, "ligand's_Bader_charge_e": -0.48, "electronic_energy_to_part_the_unrelaxed_fragments_kJ_per_mol": 442, "their_relaxation_afterwards_kJ_per_mol": {"the rest": -75, "the ligand": -5}}, "ceilings_on_the_rate": {"method": "A rough ceiling, as no path was searched: the equilibrium constant, times the rate at which the two products would rejoin if every collision of hard spheres 5 Å across did so, and at most kT/h. A barrier to rejoining, a change of spin or the need to line up makes the real rate lower, perhaps by powers of ten. It's the forward rate alone, in the high-pressure limit, so a small molecule at a reactor's pressure can be far slower, and a surface far faster. The rates aren't checked against measurements, and an error of 10 kJ/mol changes one 8-fold at 300 °C. The methods share their entropies, whose error can be tenfold too, and isn't in the spread.", "200 °C": {"log10_of_the_rate_per_s": {"ωB97M-V": -19.5, "PBE0-D3(BJ)": -18.8, "r²SCAN-D4": -19.2, "ωB97M(2)": -20.8, "CCSD(T)": -20.2}, "spread_across_methods_in_powers_of_ten": 2.0, "in_ωB97M-V": {"set_by": "the products' parting", "ΔH_kJ_per_mol": 351, "log10_of_the_prefactor_of_exp(−ΔH/RT)_per_s": 19.3}}, "300 °C": {"log10_of_the_rate_per_s": {"ωB97M-V": -12.8, "PBE0-D3(BJ)": -12.3, "r²SCAN-D4": -12.5, "ωB97M(2)": -13.9, "CCSD(T)": -13.4}, "spread_across_methods_in_powers_of_ten": 1.6, "in_ωB97M-V": {"set_by": "the products' parting", "ΔH_kJ_per_mol": 350, "log10_of_the_prefactor_of_exp(−ΔH/RT)_per_s": 19.2}}, "400 °C": {"log10_of_the_rate_per_s": {"ωB97M-V": -8.1, "PBE0-D3(BJ)": -7.7, "r²SCAN-D4": -7.9, "ωB97M(2)": -9.1, "CCSD(T)": -8.6}, "spread_across_methods_in_powers_of_ten": 1.4, "in_ωB97M-V": {"set_by": "the products' parting", "ΔH_kJ_per_mol": 349, "log10_of_the_prefactor_of_exp(−ΔH/RT)_per_s": 19.0}}}, "species": [{"species": "TaCl3(NH2)2", "name": "diamidotrichlorotantalum", "formula": "H4Cl3N2Ta", "spin": "singlet", "starts_relaxed": {"by the learned potential": 32, "by DFT, until clearly higher": 3}, "in_PBE0-D3(BJ)": {"bonds_to_the_centre": [{"ligand": "Cl", "count": 1, "distances_Å": {"Ta–Cl": 2.3}, "bond_order": 0.93, "relaxed_force_constant_N_per_m": 241, "ligand's_intrinsic_charge_e": -0.34}, {"ligand": "Cl", "count": 2, "distances_Å": {"Ta–Cl": 2.322}, "bond_order": 0.93, "relaxed_force_constant_N_per_m": 209, "ligand's_intrinsic_charge_e": -0.34}, {"ligand": "NH2", "count": 2, "distances_Å": {"Ta–N": 1.961}, "bond_order": 1.06, "relaxed_force_constant_N_per_m": 380, "ligand's_intrinsic_charge_e": -0.25}], "angles_degrees": {"Cl–Ta–Cl": [94, 171], "Cl–Ta–N": [88, 120], "N–Ta–N": [120]}, "centre's_charge_e": {"intrinsic": 1.51, "Bader": 2.72}, "dipole_moment_D": 2.58, "highest_filled_level_eV": -8.11, "orbital_gap_eV": 5.13, "zero_point_energy_kJ_per_mol": 144.5, "entropy_at_298_K_J_per_mol_K": 412, "strongest_harmonic_infrared_bands_[cm⁻¹,km/mol]": [[360, 146], [514, 202], [672, 168], [1531, 154], [3588, 148]], "atoms_Å": "Ta 0.000 0.000 0.000; Cl -0.340 -1.280 -1.881; Cl -0.847 1.940 -0.953; Cl 0.898 -1.746 1.240; N -1.413 0.136 1.352; H -1.459 -0.444 2.175; H -2.091 0.882 1.383; N 1.700 0.948 0.238; H 1.847 1.911 -0.021; H 2.476 0.581 0.765"}}, {"species": "TaCl3(NH2)", "name": "amidotrichlorotantalum", "formula": "H2Cl3NTa", "spin": "doublet", "⟨S²⟩_in_ωB97M-V": 0.753, "starts_relaxed": {"by the learned potential": 24, "by DFT, until clearly higher": 5}, "in_PBE0-D3(BJ)": {"bonds_to_the_centre": [{"ligand": "Cl", "count": 3, "distances_Å": {"Ta–Cl": 2.288}, "bond_order": 0.98, "relaxed_force_constant_N_per_m": 260, "ligand's_intrinsic_charge_e": -0.34}, {"ligand": "NH2", "count": 1, "distances_Å": {"Ta–N": 1.932}, "bond_order": 1.22, "relaxed_force_constant_N_per_m": 418, "ligand's_intrinsic_charge_e": -0.21}], "angles_degrees": {"Cl–Ta–Cl": [106, 121], "Cl–Ta–N": [103, 117]}, "centre's_charge_e": {"intrinsic": 1.22, "Bader": 2.26}, "centre's_intrinsic_spin_population": 0.93, "dipole_moment_D": 2.81, "highest_filled_level_eV": -5.3, "orbital_gap_eV": 3.06, "zero_point_energy_kJ_per_mol": 74.8, "entropy_at_298_K_J_per_mol_K": 400, "strongest_harmonic_infrared_bands_[cm⁻¹,km/mol]": [[394, 135], [560, 163], [710, 70], [3516, 34], [3620, 42]], "atoms_Å": "Ta 0.000 0.000 0.000; Cl -1.185 1.680 -1.006; Cl -1.436 -1.012 1.451; Cl 1.909 0.429 1.186; N 0.632 -1.054 -1.491; H 1.276 -0.715 -2.198; H 0.378 -2.012 -1.690"}}, {"species": "NH2", "name": "aminyl radical", "formula": "H2N", "smiles": "[NH2]", "spin": "doublet", "⟨S²⟩_in_ωB97M-V": 0.753}], "run_times": ["search over shapes, conformers and spins, with the learned potential OrbMol-v2, 3 runs (3 to 10 atoms): 13 to 49 s each on 4 vCPUs (AMD EPYC, Intel Xeon).", "PBE0-D3(BJ) relaxations and vibrations, in the DFT code (10 atoms): 441 s on 8 vCPUs (AMD EPYC).", "single points in four functionals, with PBE0's charges and bond orders, in the DFT code (10 atoms): 94 s on 8 vCPUs (AMD EPYC).", "PBE0-D3(BJ) relaxations and vibrations, in the DFT code, 2 runs (3 to 7 atoms): 11 to 2,279 s each on 4 vCPUs (AMD EPYC).", "single points in four functionals, with PBE0's charges and bond orders, in the DFT code, 2 runs (3 to 7 atoms): 13 to 189 s each on 4 vCPUs (AMD EPYC).", "PBE0 single points without and with spin–orbit coupling, in the DFT code, 3 runs (3 to 10 atoms): 6 to 76 s each on 4 vCPUs (AMD EPYC).", "CCSD(T) in a triple-zeta basis, and MP2 in a quadruple-zeta one, in the DFT code, 2 runs (7 to 10 atoms): 129 to 299 s each on 16 vCPUs (AMD EPYC).", "CCSD(T) in a triple-zeta basis, and MP2 in a quadruple-zeta one, in the DFT code (3 atoms): 6 s on 4 vCPUs (AMD EPYC).", "PBE0-D3(BJ) single points of the two unrelaxed fragments, in the DFT code (7 atoms): 28 s on 4 vCPUs (AMD EPYC)."]}